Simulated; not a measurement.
{"formula": "Bi4SiTe7", "space_group": "P-3m1", "property": "refractive index and optical absorption", "method": {"name": "r²SCAN+rVV10 by independent particles, moved to HSE06's gap, without excitons, local fields, phonons or spin–orbit coupling", "program": "dft", "known_error": "In our test on PbTe, whose gap spin–orbit coupling nearly closes, this method falsely made it a solar cell of 28% efficiency."}, "notes": ["Local fields would lower the index and the absorption most for light polarised perpendicular to its layers. In our tests on four layered semiconductors, that index less the one within the layers was 0.2 to 0.6 too high, so a large birefringence may be half the real one, and a small one many times too small or of the wrong sign. If p, d or f levels of Bi and Te form a band edge, spin–orbit coupling mixes them, which can brighten a weak or forbidden transition, though not one that parity forbids.", "The onsets share the error of HSE06's gap. In our tests on 56 compounds of Tl, Pb or Bi, HSE06 without spin–orbit coupling missed the measured gap by 0.5 eV on average, and was usually too wide.", "The remaining notes are on the crystal's structure and ground state.", "Without spin–orbit coupling, the gap in r²SCAN+rVV10 of a compound of Pb, Bi or Po can be far wider than the real one, as it is in PbTe and Bi₂Te₃.", "With spin–orbit coupling a gap in r²SCAN+rVV10 is usually too narrow, so it needn't be nearer the real one than the gap without."], "caution": "Some of these results are doubtful; see the notes after them.", "values": {"refractive_index_at_long_wavelengths": 5.44, "electronic_permittivity": 29.6, "refractive_index_at_589_nm": 6.12, "refractive_index_at_589_nm_by_polarisation": {"across c": 6.18, "along c": 6.02}, "birefringence_at_long_wavelengths": 0.252, "birefringence_at_589_nm": 0.16, "abbe_number": null, "onset_of_direct_absorption_at_1_per_μm_eV": 1.03, "onset_above_band_gap_eV": 0.11, "onset_of_direct_absorption_at_10_per_μm_eV": 1.2, "direct_absorption_at_589_nm_per_μm": 97, "efficiency_of_an_ideal_solar_cell_0.5_μm_thick_by_direct_absorption_percent": 27.5}, "structure": {"cell": {"a": 4.336, "c": 24.426}, "sites": [["Bi", "2d", "1/3", "2/3", 0.1502], ["Bi", "2d", "1/3", "2/3", 0.4154], ["Si", "1a", 0, 0, 0], ["Te", "1b", 0, 0, 0.5], ["Te", "2c", 0, 0, 0.2217], ["Te", "2d", "1/3", "2/3", 0.6559], ["Te", "2d", "1/3", "2/3", 0.936]], "relaxed_in": "r²SCAN+rVV10", "starting_structure": "a calculated one from the Alexandria database"}, "ground_state": {"method": "r²SCAN+rVV10", "program": "dft", "energy_above_hull_meV_per_atom": 76, "magnetic_order": "none"}, "notes_on_the_results": {"notes": ["Spin–orbit coupling takes much of HSE06's gap, so this spectrum, which lacks it, may be far from the real one.", "Every transition is moved up by 0.16 eV, which makes the least direct gap 0.92 eV, as in HSE06. That is also its band gap.", "The transition across r²SCAN+rVV10's least direct gap, at A, is weak: its Kane energy 2|p|²/m is 0.47 eV, as a mean over polarisations (0.00 across c and 1.4 along c). The first transition at that point whose mean Kane energy is 1 eV or more lies 0.09 eV higher.", "The polarisations' onsets lie close together: their spread, from where one reaches 1 per μm to where all do, is 0.03 eV.", "Up to 8 eV, the mean ε₂, smoothed, has peaks of 56 at 2.2 eV and 5.8 at 7.3 eV.", "Light of 589 nm lies above the direct gap, so the index there is the real part of a complex one, which we haven't tested and which can change fast with the wavelength. The mean index doesn't rise from 656 nm to 486, where it is 6.46 and 4.35, so it has no Abbe number.", "Sunlight (AM1.5G) offers 52.1 mA/cm² above the band gap of 0.92 eV, of which a film 500 nm thick on a mirror, with no reflection at its front, absorbs 47.4. With only the radiative loss of a perfect absorber with that gap, a film's efficiency would be 27.5%.", "Spin–orbit coupling, which is left out, leaves little or no band gap, and may move the onsets too. A solar cell's efficiency could be far from this one."]}, "run_times": {"this_property": ["HSE06 single point with band energies (12 atoms, 36 k-points, bands at 4 k-points): 32 s on 16 vCPUs (AMD EPYC).", "r²SCAN+rVV10 single point with independent-particle optics, 2 runs (12 atoms, 144 k-points): 40 s (1 k-point for the optics, 21 empty bands) and 7.5 min (69 empty bands) on 4 vCPUs (AMD EPYC).", "Together these used 41 vCPU-minutes."]}}